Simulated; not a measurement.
{"formula": "KTlFe2Br8", "space_group": "P-1", "property": "altermagnetism and spin splitting", "method": {"name": "r²SCAN+U+rVV10 (U = 2.5 eV on Fe)", "program": "dft", "known_error": "Its classing of a given order agreed with a second analysis for all 137 antiferromagnets in our tests, so it is as sure as the calculated order and structure."}, "notes": ["The values leave out spin–orbit coupling.", "The remaining notes are on the crystal's structure and ground state.", "In our tests on five chlorides and bromides, the gap in r²SCAN with a U was up to 1.5 eV too narrow.", "r²SCAN+U+rVV10 can choose the wrong magnetic order, or give one to a crystal that really has none."], "structure": {"cell": {"a": 6.153, "b": 6.61, "c": 10.972, "alpha": 89.76, "beta": 89.98, "gamma": 70.42}, "sites": [["K", "1a", 0, 0, 0], ["Tl", "1b", 0, 0, 0.5], ["Fe", "2i", 0.4714, 0.4166, 0.2509], ["Br", "2i", 0.1332, 0.629, 0.748], ["Br", "2i", 0.2539, 0.7869, 0.2491], ["Br", "2i", 0.4033, 0.2614, 0.4337], ["Br", "2i", 0.4056, 0.2589, 0.069]], "relaxed_in": "r²SCAN+U+rVV10 (U = 2.5 eV on Fe)", "starting_structure": "a calculated one from the Alexandria database"}, "values": {"is_altermagnet": false, "largest_spin_moment_within_a_sphere_μB": 3.89}, "ground_state": {"method": "r²SCAN+U+rVV10", "program": "dft", "energy_above_hull_meV_per_atom": 39, "magnetic_order": "antiferromagnetic"}, "notes_on_the_results": {"notes": ["In the calculated order, spins are parallel out to 6.15 Å, and opposed in all of the Fe–Fe pairs at 6.61 Å and in all at 7.37 Å. The real crystal's pattern can be another.", "It isn't an altermagnet, since a translation takes one spin's atoms to the other's, which makes the two spins' bands the same at every k-point. None of the orders that were searched is one.", "The remaining notes are on the crystal's structure and ground state.", "The crystal's relaxation began in space group C2/m with 12 atoms in the primitive cell, and didn't keep that symmetry."]}}